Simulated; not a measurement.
{"stack_from_the_bottom_up": "Mo(110) | about 10 Å of melt-quenched W2C | Mo(110)", "subject": "The electrical resistance and the adhesion of a thin melt-quenched film between two conductors, as at the floor of a via in a chip's wiring.", "series": ["Conductors on both sides of about 10 Å of melt-quenched W2C (what changes is the conductor)", "Liners between two crystals of Mo(110) (what changes is the liner, which is one sheet, a film of about 1 nm, or a few such films)"], "method": {"structure": "Plane-wave PAW r²SCAN in our DFT code, at 0 K, with a smooth cutoff centred on 450 eV and no spin–orbit coupling. The slab has 186 atoms and 84 Å², with vacuum beyond it and a dipole correction. Its crystals share one plane lattice, at which each bulk was relaxed along the normal. Each lead's outer planes keep that bulk's spacing, and the upper ones move as one block. The rest was relaxed with 10 k-points in the plane and 0.2 eV of Gaussian smearing, without spin.", "search": "The film's atoms were placed at random and heated to 5250 K between frozen leads, at a chosen density, on the learned potential PET-MAD-XS. It was cooled at once or within up to 7 ps (with every mass set to 40 u), and then briefly warmed to 700 K with the leads and its thickness free. Of 45 such quenches, PET-MAD picked the lowest that kept both leads whole and were nowhere much ordered, or else the least ordered. r²SCAN relaxed 3, which can order one further, and its lowest is given. So they're small samples of a very fast quench, chosen against order, and neither the film's lowest form nor a deposited film.", "resistance": "Landauer transmission at zero bias between two semi-infinite perfect crystals, from plane-wave PAW DFT in our DFT code, in r²SCAN, PBEsol and LAK (the meta-GGA of Lebeda, Aschebrock and Kümmel), all on one structure. The junction's potential comes from a slab of 306 atoms, with about 15 Å or more of each crystal, k-points that span 38 Å or more, a Gaussian smearing of 0.1 eV and no search for lower electronic states. Each crystal's potential comes from a bulk run of its own. The plane waves fade out smoothly around 450 eV in r²SCAN, 390 eV in PBEsol and 570 eV in LAK. The conductance per area, G, is averaged over the electrons' energies at 300 K, with the atoms at rest, and is summed over 62 inequivalent k-points in r²SCAN, on a fixed mesh of 12×10. With G₁ and G₂ the perfect crystals' ballistic conductances, the specific resistance is 1/G − (1/G₁ + 1/G₂)/2, a formula that takes the arriving electrons' directions to be randomised. 1 fΩ m² is 10⁻¹⁵ Ω m².", "adhesion": "The stack is parted at the weakest rigid cut that was found, which may run through the film, along one of its faces or just inside a lead. The rigid work of separation leaves each half's atoms as they were. The potentials ranked 62 partings, and r²SCAN their best 3. The relaxed work is the same cut's, and is lowered by any energy that the quenched film frees by rearranging, so that cut or another may relax to much less. The whole film is also parted rigidly from each lead, which strips off any of its light atoms that have bonded to that lead, and can leave one with no neighbour. Each half keeps the stack's plane lattice, and for the relaxed work was shaken and relaxed by r²SCAN, with no search for reconstructions. The energies are single points with 22 k-points and 0.15 eV of smearing, extrapolated to none, each with a search for lower electronic states, which tries other magnetic orders in r²SCAN only. PBEsol and RPBE use r²SCAN's structures, scaled evenly to their own mean volume of the two leads."}, "checks_and_errors": {"resistance": "This method missed its lab check. On sharp joins of 27 pairs of elemental metals, the main method differed from the resistances measured in cold, mostly sputtered multilayers by a factor of 1.8 on average, with 16 too high, and several off by over threefold. A magnet counted by a quarter of the sum of its two spins' resistances. Without the 4 pairs that mix most in those samples the mean factor was 1.6. Where two pairs' measurements differ by over 75%, it ordered them rightly 83% of the time. Through a layer of h-BN it was many orders of magnitude under the one measurement, whose transferred sheet may not have been in clean contact. We found no usable measurement for a conducting liner, a residue or a compound's join. As a second code, SIESTA with TBtrans repeated 88 of our smaller junctions in PBEsol, on the same structures and by the same formula. Of those, 53 had a liner or residue, and 81 were drawn at random. It gave no result on 2 more. It hadn't finished 2 more. Our DFT code's whole resistance differed from SIESTA's by a median 1.9%, and by at most 17%.", "adhesion": "Works of adhesion missed our lab check, on 12 similar pairs, nearly all with Cu. Clean cells at 0 K differed from the measurements, most of which were made hot, by 99% of their size on average (10 too high).", "our_tests_of_these_stacks": "In 12 stacks without a quenched film, longer leads with refined k-points moved the resistance by under 4%, but by 9% through graphene, and in eight denser k-points moved the work by under 1%. The other samples show how much the arrangement matters. No wider repeat or slower quench was tried.", "limits": "Each sample is one small periodic patch, whose atoms are at rest. Semilocal functionals can make an oxide or a nitride conduct too well."}, "layers_in_r²SCAN": {"lower Mo": {"crystal": "bcc", "surface_cells": 12, "principal_strains_in_the_plane_percent": [0.0, 0.0], "strain_along_the_normal_percent": 0.0}, "W2C": {"atoms": {"W": 44, "C": 22}, "atoms_per_nm2": 78.4, "range_of_their_heights_A": 9.49}, "upper Mo": {"crystal": "bcc", "surface_cells": 12, "principal_strains_in_the_plane_percent": [0.0, 0.0], "strain_along_the_normal_percent": 0.0, "least_angle_between_its_closest_rows_and_those_of_the_crystal_below_deg": 0}}, "resistance": {"by_method": {"r²SCAN": {"specific_resistance_fOhm_m2": 2.57, "conductance_per_fOhm_m2": 0.2914, "perfect_crystal's_ballistic_conductance_per_fOhm_m2": 1.16, "percent_of_channels_reflected": 74.8, "change_in_the_resistance_on_every_other_k_point_percent": -0.8}, "PBEsol": {"specific_resistance_fOhm_m2": 2.44, "conductance_per_fOhm_m2": 0.3052, "perfect_crystal's_ballistic_conductance_per_fOhm_m2": 1.2, "percent_of_channels_reflected": 74.5, "change_in_the_resistance_on_every_other_k_point_percent": -0.5}, "LAK": {"specific_resistance_fOhm_m2": 2.74, "conductance_per_fOhm_m2": 0.2749, "perfect_crystal's_ballistic_conductance_per_fOhm_m2": 1.12, "percent_of_channels_reflected": 75.4, "change_in_the_resistance_on_every_other_k_point_percent": -0.9}}, "range_across_methods_as_percent_of_their_mean": 11.6, "what_it_adds_to_a_via_of_10_by_10_nm_in_r²SCAN_ohm": 25.7}, "adhesion": {"the weakest cut": {"rigid_work_of_separation_J_m2": {"r²SCAN": 5.83, "PBEsol": 6.14, "RPBE": 5.07}, "relaxed_work_of_separation_J_m2": {"r²SCAN": 4.77, "PBEsol": 5.22, "RPBE": 4.11}, "where": "The cut leaves 10 W + 6 C of the film below it and 34 W + 16 C above.", "work_functions_of_the_relaxed_faces_in_r²SCAN_eV": {"lower half": 5.03, "upper half": 4.58}}, "lower Mo | W2C": {"rigid_work_of_parting_the_whole_film_from_that_lead_J_m2": {"r²SCAN": 6.76, "PBEsol": 7.04, "RPBE": 5.94}}, "W2C | upper Mo": {"rigid_work_of_parting_the_whole_film_from_that_lead_J_m2": {"r²SCAN": 6.66, "PBEsol": 6.9, "RPBE": 5.83}}}, "other_samples": [{"r²SCAN_energy_over_the_given_form_J_m2": 0.182, "r²SCAN_specific_resistance_fOhm_m2": 2.77, "r²SCAN_rigid_work_of_separation_J_m2": 6.21, "r²SCAN_relaxed_work_of_separation_J_m2": 5.9, "notes": ["The film is disordered, apart from any layering.", "The cut leaves the film whole, and tears 12 Mo from the lower lead (whose planes have 12).", "As the halves relaxed, none of the film's 66 atoms moved by over 0.5 Å, and the furthest went 0.2 Å."]}, {"r²SCAN_energy_over_the_given_form_J_m2": 0.242, "r²SCAN_specific_resistance_fOhm_m2": 2.77, "r²SCAN_rigid_work_of_separation_J_m2": 5.9, "r²SCAN_relaxed_work_of_separation_J_m2": 4.58, "notes": ["The film is disordered, apart from any layering.", "The cut parts the whole film cleanly from the lower lead.", "As the halves relaxed, 14 of the film's 66 atoms moved by over 0.5 Å, and the furthest went 1.5 Å."]}], "with_copper_for_comparison": {"Cu(111) | about 10 Å of melt-quenched W2C | Cu(111)": {"specific_resistance_fOhm_m2": {"r²SCAN": 2.31, "PBEsol": 2.24, "LAK": 2.4}, "rigid_work_of_separation_J_m2": {"r²SCAN": 3.12, "PBEsol": 3.26, "RPBE": 2.25}, "notes": ["The cut leaves the film whole, and tears 14 Cu from the upper lead (whose planes have 14)."]}}, "bonds_and_charges_in_r²SCAN": {"W2C": {"its_atoms": {"W": {"atoms": 44, "mean_bader_charge_e": 0.65}, "C": {"atoms": 22, "mean_bader_charge_e": -1.56}}, "their_neighbours": {"C-C": {"shortest_A": 2.53}, "C-Mo": {"shortest_A": 2.04, "within_2.65_A": {"for_each_atom": 1.0, "mean_A": 2.17}}, "C-W": {"shortest_A": 2.01, "within_2.65_A": {"for_each_atom": 5.0, "mean_A": 2.19}}, "W-C": {"shortest_A": 2.01, "within_2.65_A": {"for_each_atom": 2.5, "mean_A": 2.19}}, "W-Mo": {"shortest_A": 2.6, "within_3.48_A": {"for_each_atom": 1.7, "mean_A": 2.97}}, "W-W": {"shortest_A": 2.56, "within_3.48_A": {"for_each_atom": 9.5, "mean_A": 2.94}}}, "the_leads'_atoms_that_it_touches_beyond_that_range": {"Mo": {"atoms": 24, "mean_bader_charge_e": 0.23}}}, "the leads' deeper relaxed planes": {"lower Mo": {"Mo": {"atoms": 24, "mean_bader_charge_e": 0.02}}, "upper Mo": {"Mo": {"atoms": 24, "mean_bader_charge_e": 0.01}}}, "net_bader_charge_e_per_nm2": {"lower Mo": 3.7, "W2C": -6.9, "upper Mo": 3.2}}, "notes": ["The film is disordered, apart from any layering: in its most ordered slice of 16 heavy atoms, the strongest Bragg peak off the normal has 0.79 of a lattice's amplitude, against 0.69 for random places.", "Of its 22 C atoms, the lower lead bonds to 4 and the upper to 4. So its formula is only what was put in, and its own metal has less C to itself than in bulk W2C.", "As the halves relaxed, 3 of the film's 66 atoms moved by over 0.5 Å, and the furthest went 0.7 Å.", "r²SCAN found moments of up to 0.7 μB in the rigid upper half, counting the slab's far faces.", "RPBE found moments of up to 0.3 μB in the rigid upper half, counting the slab's far faces."], "structure": {"about": "The relaxed slab. Its first 24 atoms and its next 24 are perfect crystal, which the lower and the upper lead continue.", "cell_A": [[8.9117, 0.0, 0.0], [-4.4559, 9.4523, 0.0], [0.0, 0.0, 43.0]], "atoms_A": [["Mo", 4.456, 3.151, 8.728], ["Mo", 6.684, 1.575, 8.728], ["Mo", 0.0, 0.0, 8.728], ["Mo", -2.228, 7.877, 8.728], ["Mo", 0.0, 6.302, 8.728], ["Mo", 2.228, 4.726, 8.728], ["Mo", 2.228, 1.575, 8.728], ["Mo", 4.456, 0.0, 8.728], ["Mo", 2.228, 7.877, 8.728], ["Mo", 4.456, 6.302, 8.728], ["Mo", -2.228, 4.726, 8.728], ["Mo", 0.0, 3.151, 8.728], ["Mo", 4.456, 1.575, 6.5], ["Mo", 6.684, 0.0, 6.5], ["Mo", 4.456, 7.877, 6.5], ["Mo", -2.228, 6.302, 6.5], ["Mo", 0.0, 4.726, 6.5], ["Mo", 2.228, 3.151, 6.5], ["Mo", 2.228, 0.0, 6.5], ["Mo", 0.0, 7.877, 6.5], ["Mo", 2.228, 6.302, 6.5], ["Mo", 4.456, 4.726, 6.5], ["Mo", 6.684, 3.151, 6.5], ["Mo", 0.0, 1.575, 6.5], ["Mo", 5.346, 4.462, 34.247], ["Mo", -1.338, 2.887, 34.247], ["Mo", 0.89, 1.311, 34.247], ["Mo", -1.338, 9.188, 34.247], ["Mo", 0.89, 7.613, 34.247], ["Mo", 3.118, 6.038, 34.247], ["Mo", 3.118, 2.887, 34.247], ["Mo", 5.346, 1.311, 34.247], ["Mo", 3.118, 9.188, 34.247], ["Mo", -3.566, 7.613, 34.247], ["Mo", -1.338, 6.038, 34.247], ["Mo", 0.89, 4.462, 34.247], ["Mo", 5.346, 6.038, 36.475], ["Mo", -1.338, 4.462, 36.475], ["Mo", 0.89, 2.887, 36.475], ["Mo", 3.118, 1.311, 36.475], ["Mo", 0.89, 9.188, 36.475], ["Mo", 3.118, 7.613, 36.475], ["Mo", 3.118, 4.462, 36.475], ["Mo", 5.346, 2.887, 36.475], ["Mo", 7.574, 1.311, 36.475], ["Mo", -3.566, 9.188, 36.475], ["Mo", -1.338, 7.613, 36.475], ["Mo", 0.89, 6.038, 36.475], ["Mo", 4.359, 7.889, 15.419], ["Mo", -2.227, 6.385, 15.624], ["Mo", -0.045, 4.699, 15.55], ["Mo", 2.282, 3.25, 15.375], ["Mo", 4.433, 1.585, 15.349], ["Mo", 2.114, 9.416, 15.335], ["Mo", 2.218, 6.277, 15.688], ["Mo", 4.618, 4.731, 15.302], ["Mo", 6.652, 3.092, 15.345], ["Mo", -0.042, 1.551, 15.632], ["Mo", -2.196, 9.436, 15.331], ["Mo", 0.045, 7.872, 15.383], ["Mo", 4.452, 6.312, 13.21], ["Mo", -2.196, 4.743, 13.188], ["Mo", 0.005, 3.148, 13.217], ["Mo", 2.195, 1.591, 13.176], ["Mo", 4.438, -0.003, 13.142], ["Mo", 2.213, 7.858, 13.188], ["Mo", 2.226, 4.746, 13.197], ["Mo", 4.455, 3.145, 13.137], ["Mo", 6.699, 1.576, 13.165], ["Mo", 8.898, 0.002, 13.193], ["Mo", -2.234, 7.865, 13.195], ["Mo", 0.003, 6.289, 13.241], ["Mo", 4.462, 4.731, 10.954], ["Mo", 6.695, 3.155, 10.952], ["Mo", -0.001, 1.582, 10.954], ["Mo", 2.218, -0.002, 10.954], ["Mo", -0.003, 7.869, 10.957], ["Mo", 2.223, 6.3, 10.969], ["Mo", 2.219, 3.155, 10.955], ["Mo", 4.454, 1.572, 10.952], ["Mo", 6.686, 0.003, 10.954], ["Mo", 4.454, 7.879, 10.958], ["Mo", -2.227, 6.303, 10.972], ["Mo", 0.005, 4.73, 10.966], ["Mo", 0.87, 9.122, 27.512], ["Mo", 3.191, 7.626, 27.591], ["Mo", 5.36, 5.997, 27.414], ["Mo", -1.331, 4.435, 27.785], ["Mo", 0.921, 2.946, 27.422], ["Mo", 3.153, 1.321, 27.457], ["Mo", -1.457, 7.63, 27.629], ["Mo", 0.943, 6.062, 27.519], ["Mo", 3.117, 4.496, 27.642], ["Mo", 5.354, 2.918, 27.533], ["Mo", 7.571, 1.307, 27.457], ["Mo", -3.573, 9.23, 27.548], ["Mo", 5.347, 1.31, 29.753], ["Mo", 3.111, 9.197, 29.767], ["Mo", -3.573, 7.616, 29.802], ["Mo", -1.348, 6.059, 29.826], ["Mo", 0.903, 4.452, 29.819], ["Mo", 3.11, 2.881, 29.776], ["Mo", -1.333, 9.201, 29.786], ["Mo", 0.893, 7.618, 29.778], ["Mo", 3.138, 6.049, 29.798], ["Mo", 5.337, 4.465, 29.806], ["Mo", -1.324, 2.847, 29.807], ["Mo", 0.904, 1.312, 29.755], ["Mo", 5.342, 2.883, 32.01], ["Mo", 7.573, 1.303, 32.011], ["Mo", -3.566, 9.194, 32.011], ["Mo", -1.335, 7.623, 32.027], ["Mo", 0.896, 6.04, 32.017], ["Mo", 3.121, 4.463, 32.023], ["Mo", 3.12, 1.315, 32.002], ["Mo", 0.892, 9.192, 32.017], ["Mo", 3.113, 7.616, 32.01], ["Mo", 5.346, 6.041, 32.023], ["Mo", -1.341, 4.459, 32.033], ["Mo", 0.895, 2.881, 32.014], ["W", 5.439, 5.228, 24.39], ["W", 2.613, 0.893, 20.127], ["W", -1.045, 4.537, 22.693], ["W", 0.11, 2.362, 19.086], ["C", 7.361, 1.297, 19.545], ["C", -1.572, 7.984, 16.889], ["W", -1.015, 8.817, 25.125], ["W", 1.202, 4.103, 20.98], ["W", 6.821, 4.415, 17.572], ["W", 7.395, 3.025, 25.264], ["W", 5.275, 1.409, 25.22], ["C", 2.49, 2.904, 19.111], ["C", 3.201, 4.686, 16.773], ["C", 8.083, 0.016, 16.881], ["W", 3.042, 6.52, 20.352], ["W", 5.464, 5.43, 21.643], ["W", 5.255, 2.924, 22.951], ["W", 2.501, 8.048, 17.871], ["W", 1.124, 1.291, 25.204], ["W", -3.504, 7.868, 25.231], ["W", -2.702, 7.329, 20.089], ["W", -3.393, 8.773, 17.756], ["W", 3.359, 3.377, 25.266], ["C", 0.082, 4.438, 26.261], ["C", 5.666, 5.091, 19.463], ["W", 4.26, 0.036, 17.61], ["C", 7.031, 2.457, 22.047], ["W", 6.592, 1.531, 17.612], ["C", 1.034, 9.071, 24.197], ["C", 4.371, 1.787, 21.111], ["W", 3.068, 4.981, 22.863], ["C", 0.978, 1.774, 21.07], ["W", 2.895, 8.996, 25.313], ["W", -0.021, 2.117, 22.924], ["W", -3.01, 9.358, 22.484], ["W", 6.353, 3.035, 20.183], ["W", 2.651, 2.353, 22.647], ["W", -1.028, 5.115, 19.812], ["C", 0.189, 7.486, 26.193], ["W", 2.159, 1.684, 17.453], ["C", -1.4, 8.435, 21.22], ["C", 2.427, 8.226, 21.426], ["C", 0.593, 8.176, 19.037], ["W", 3.118, 6.162, 25.382], ["C", 0.608, 3.11, 16.937], ["W", 4.145, 9.312, 20.429], ["C", 6.198, 4.462, 26.169], ["C", 1.11, 5.787, 19.673], ["W", 4.252, 0.122, 22.503], ["W", 0.269, 7.084, 21.126], ["C", 4.254, 7.681, 19.112], ["W", 3.863, 3.763, 20.332], ["W", 4.048, 7.481, 22.802], ["C", 0.986, 5.471, 22.574], ["W", -0.156, 6.67, 17.865], ["W", 1.636, 4.589, 18.087], ["W", 5.76, 0.202, 20.196], ["W", 6.916, 0.42, 22.79], ["W", 0.992, 4.183, 24.472], ["W", -1.109, 5.938, 25.445], ["W", -1.881, 7.101, 22.969], ["C", 3.157, 1.373, 25.264], ["C", 8.803, 0.022, 23.916], ["W", 0.948, 7.0, 23.998], ["W", 4.366, 3.104, 17.676], ["W", 4.51, 5.938, 17.87]]}, "run_times": ["r²SCAN relaxation of a bulk crystal, in our DFT code (1 atoms): 4 s on 8 vCPUs (AMD EPYC).", "r²SCAN relaxation of the bulk crystals on their common plane lattice, in our DFT code (1 atoms): 14 s on 16 vCPUs (AMD EPYC).", "melting and quenching of the film with the learned potentials PET-MAD-XS and PET-MAD (186 atoms): 914 s on 16 vCPUs (AMD EPYC).", "r²SCAN relaxation of the stack, in our DFT code, 3 runs (186 atoms): 58 to 64 s each on one H200.", "r²SCAN single point, in our DFT code, 3 runs (186 atoms): 97 to 111 s each on one H200.", "search for the weakest rigid cut with the learned potentials PET-MAD-XS and PET-MAD, 3 runs (186 atoms): 114 to 134 s each on 16 vCPUs (AMD EPYC, Intel Xeon).", "r²SCAN single point, in our DFT code, in which at least one calculation stopped for want of memory, 3 runs: 647 to 3,207 s each on 16 vCPUs (AMD EPYC, Intel Xeon).", "r²SCAN single point, in our DFT code, 13 runs (76 to 150 atoms): 818 to 9,522 s each on 32 vCPUs (AMD EPYC, AMD EPYC 9755, Intel Xeon).", "r²SCAN single point, in our DFT code, 11 runs (36 to 60 atoms): 485 to 4,345 s each on 16 vCPUs (AMD EPYC, Intel Xeon).", "r²SCAN relaxation of one of the parted halves, in our DFT code, 3 runs (48 to 76 atoms): 78 to 200 s each on 16 vCPUs (AMD EPYC).", "r²SCAN single point, in our DFT code, 4 runs (76 to 138 atoms): 54 to 104 s each on one H100.", "PBEsol relaxation of a bulk crystal, in our DFT code (1 atoms): 6 s on 8 vCPUs (AMD EPYC).", "PBEsol single point, in our DFT code, in which at least one calculation stopped for want of memory: 267 s on 16 vCPUs (AMD EPYC).", "PBEsol single point, in our DFT code, 4 runs (76 to 126 atoms): 29 to 39 s each on one H100.", "RPBE relaxation of a bulk crystal, in our DFT code (1 atoms): 6 s on 8 vCPUs (AMD EPYC).", "RPBE single point, in our DFT code, in which at least one calculation stopped for want of memory: 1,282 s on 16 vCPUs (Intel Xeon 6975P-C).", "RPBE single point, in our DFT code, 5 runs (76 to 186 atoms): 33 to 73 s each on one H100.", "r²SCAN relaxation of one of the parted halves, in our DFT code (110 atoms): 518 s on 32 vCPUs (Intel Xeon).", "PBEsol single point, in our DFT code, 3 runs (60 to 76 atoms): 707 to 831 s each on 16 vCPUs (AMD EPYC, Intel Xeon, Intel Xeon Platinum 8488C).", "RPBE single point, in our DFT code, 3 runs (60 to 76 atoms): 538 to 1,123 s each on 16 vCPUs (Intel Xeon, Intel Xeon 6975P-C).", "PBEsol single point, in our DFT code, 2 runs (110 to 186 atoms): 875 to 4,280 s each on 32 vCPUs (AMD EPYC 9755, Intel Xeon).", "RPBE single point, in our DFT code (110 atoms): 1,177 s on 32 vCPUs (AMD EPYC 9755).", "RPBE single point, in our DFT code, in which at least one calculation stopped for want of memory: 1,163 s on 32 vCPUs (AMD EPYC 9755).", "r²SCAN transmission in our DFT code, 3 runs (306 atoms): 142 to 149 s each on one H200.", "PBEsol transmission in our DFT code (306 atoms): 124 s on one H200.", "LAK transmission in our DFT code (306 atoms): 196 s on one H200.", "r²SCAN relaxation of one of the parted halves, in our DFT code, 2 runs (126 to 138 atoms): 40 to 53 s each on one H100."]}